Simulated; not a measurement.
{"formula": "Ba3Hf2S7", "space_group": "I4/mmm", "property": "spin–orbit splittings at the band edges", "method": {"name": "r²SCAN with spin–orbit coupling", "program": "dft", "known_error": "In our tests on 11 semiconductors with no atom heavier than tellurium, r²SCAN's split-off energies were typically 5% under the measured ones (in Carrier and Wei, arXiv:cond-mat/0403409), while its gaps are usually too narrow, and its spin splittings have had only one test against measurement (Sakano et al., arXiv:1205.3005)."}, "notes": ["The bands, and so the gap, were made self-consistent with spin–orbit coupling, with no atom moved.", "The crystal has an inversion, which with time reversal keeps every level twofold, so no band's spins are split.", "Coordinates of k are in the reciprocal axes of the conventional cell."], "caution": "The crystal's structure or ground state is in some doubt; see the notes after the results.", "values": {"r²SCAN_gap_without_the_coupling_eV": 1.03, "r²SCAN_gap_with_the_coupling_eV": 1.02, "valence_top_at": "zone-boundary point k = (0.5, 0.5, 0)", "conduction_bottom_at": "Γ", "valence_spin_splitting_meV": 0, "valence_spin_splitting_coefficient_α_eV_Å": 0, "conduction_spin_splitting_meV": 0, "conduction_spin_splitting_coefficient_α_eV_Å": 0}, "structure": {"cell": {"a": 4.954, "c": 25.551}, "sites": [["Ba", "2a", 0, 0, 0], ["Ba", "4e", 0, 0, 0.1814], ["Hf", "4e", 0, 0, 0.4002], ["S", "2b", 0, 0, 0.5], ["S", "4e", 0, 0, 0.3024], ["S", "8g", 0, 0.5, 0.0958]], "relaxed_in": "r²SCAN+rVV10", "starting_structure": "a calculated one from the Alexandria database"}, "ground_state": {"method": "r²SCAN+rVV10", "program": "dft", "energy_above_hull_meV_per_atom": 5, "magnetic_order": "none"}, "notes_on_the_results": {"notes": ["Without the coupling, neither edge is a threefold level that lies clear of the other bands, so no split-off energy is given.", "The remaining notes are on the crystal's structure and ground state.", "At its size, the gap in r²SCAN+rVV10 is typically 20 to 40% too narrow, by our tests, and can be under half the real one."]}, "run_times": {"this_property": ["r²SCAN single point, 2 runs (12 atoms): 11 s (49 k-points) and 14 s (128 k-points) on 4 vCPUs (AMD EPYC).", "r²SCAN single point with band energies, 2 runs (12 atoms, 49 k-points): 11 s (bands at 14 k-points) and 22 s (bands at 49 k-points) on 4 vCPUs (AMD EPYC).", "r²SCAN+SOC single point with band energies (12 atoms, 49 k-points, with a search for the band edges over many further k-points): 23 s on 16 vCPUs (AMD EPYC).", "Together these used 10 vCPU-minutes."]}}